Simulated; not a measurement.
{"material": "amorphous SiO₂/largely crystalline HfO₂ with an oxide layer of 50% Ac and 50% Ge", "family": "dipole layers between amorphous silica and largely crystalline hafnia", "design": {"dopant": "Ge", "codopant": "Ac", "share": 50}, "added_cations_1e14_per_cm2": {"Ac": 3.63, "Ge": 3.63}, "method": "Learned potentials made this structure. NEP89 quenched the two films, and PET-MAD relaxed them, and then, with every mass set to 25 u, melted the middle of the stack at 5000 K, held it at 3200 K for 4.5 ps, cooled it to 1400 K in 9 ps and then to 100 K, and relaxed it. r²SCAN at 500 eV (PAW, Γ point, dipole correction) then relaxed it for up to 12 steps, towards 0.12 eV/Å. Atoms tagged 0 stayed where the potentials put them, and those tagged 2 moved as one body. The undoped stacks' and crystalline oxides' values were calculated beforehand in the DFT code, with the same PAW files. A threshold shift is the vacuum step of a blank, which is the same stack with a layer of HfO₂, less this stack's.", "check_against_measurements": "This method missed its check: for six elements, differences between mean shifts were 0.32 V off, where 0.25 was allowed and predicting no change gives 0.44. That supports a large change's direction, and not its size. The other quantities are unchecked. No measured shift was compared for Ac. No measured shift was compared for Ge.", "limits": "There is no silicon channel, gate metal or fixed charge, and the layer was put at the interface by hand. The potentials have no explicit long-range electrostatics. PET-MAD's energies favour large dipoles more than r²SCAN's do, so it probably exaggerates differences between layers. The slab's free faces can set its gap. The melt's height is fixed by an assumed volume for each oxide, which the added thickness mostly repeats.", "note": "This is one small glass. Its step scatters from glass to glass by 0.6 to 1.2 V, depending on the layer, so only the mean of many is a prediction. A state's shares are as the DFT code divides it among the atoms, and another division would give other shares.", "zero_of_the_shifts": "The blank only adds HfO₂ to HfO₂, which should shift nothing, yet its vacuum step lies 0.26 ± 0.05 V from that of the stack with no layer, for an unknown cause. So the zero of these shifts is unsure by about that much, and those from the blank were mostly more negative than the measured ones.", "threshold_shift_of_all_cells_V": {"mean": -0.442, "standard_error": 0.082, "cells": 124, "mean_from_the_stack_with_no_layer": -0.177}, "r2SCAN": {"vacuum_step_hafnia_less_silica_eV": -1.079, "slab_gap_eV": 3.933, "highest_filled_state_shares": {"O": 0.95, "Si": 0.0, "Hf": 0.05, "Ac": 0.0, "Ge": 0.0}, "lowest_empty_state_shares": {"O": 0.42, "Si": 0.0, "Hf": 0.57, "Ac": 0.0, "Ge": 0.0}, "threshold_shift_V": 0.311, "largest_force_left_eV_per_angstrom": 0.068, "dopants": {"Ac": {"effective_coordination_number": 5.05, "oxygen_bond_angstrom": 2.492, "share_of_its_oxygens_on_Si": 0.28, "share_of_its_oxygens_on_Hf": 0.56}, "Ge": {"effective_coordination_number": 4.15, "oxygen_bond_angstrom": 1.766, "share_of_its_oxygens_on_Si": 0.29, "share_of_its_oxygens_on_Hf": 0.53}}, "Si_O_Si_bridges": 42, "oxygens_on_one_Si": 12, "O_O_bonds": 0}, "structure_from_the_learned_potentials": {"cell_angstrom": [10.5, 10.5, 30.0], "elements": "O Si Si O O Si Si O O Si O O O O O O Si Si O O O O O Si O O O O O Si O O Si Si Si O O O O O Si O Si O O Si O Si O O O O O O Si Si Si O Si O Si O O O O O Si Si Si O O O O O Hf O O O O O Hf O Hf O Hf O O O O Hf O O O O O Hf O Hf Hf O Hf O O Hf Hf O O O O Hf O O Hf O O Hf Hf O Hf Hf O Hf Hf O O O Hf O O O O Hf O Hf O O Hf Hf O O O O O O O O O O Ac Ge Ac O Ge O O Ge Ac Ac O O O O Ge O O O", "tags": "1000100101101101111100110000111110100111001011001001100111001011001001112222122121212212112222211222212112121122122112121111112121122112221111111111111111111111111111", "positions_angstrom": [[0.998, 5.225, 9.861], [0.858, 0.258, 6.779], [0.683, 7.931, 6.431], [0.767, 7.976, 8.061], [3.107, 5.265, 15.204], [5.648, 7.048, 6.686], [1.409, 3.101, 6.844], [1.959, 2.523, 11.855], [6.904, 7.275, 5.633], [4.708, 0.785, 12.249], [9.701, 6.519, 11.304], [8.52, 2.298, 8.307], [3.546, 10.349, 11.585], [6.112, 10.439, 11.993], [2.857, 6.079, 8.151], [4.612, 2.215, 11.45], [10.157, 7.071, 17.547], [8.564, 1.602, 12.424], [9.851, 8.808, 9.822], [1.82, 8.916, 10.441], [10.346, 3.455, 6.586], [1.143, 9.414, 5.897], [7.316, 2.342, 13.147], [8.924, 7.516, 10.244], [4.306, 6.373, 6.03], [8.108, 4.556, 7.085], [7.948, 8.412, 7.718], [8.141, 2.042, 5.833], [7.799, 8.219, 11.291], [8.157, 2.957, 9.759], [0.44, 4.595, 12.42], [1.228, 10.014, 12.882], [4.536, 7.694, 12.934], [8.178, 8.204, 6.097], [6.39, 9.073, 11.162], [1.36, 10.481, 8.302], [1.685, 6.778, 5.903], [4.353, 1.013, 13.769], [6.27, 9.533, 9.652], [2.977, 8.053, 12.733], [8.206, 0.493, 6.387], [6.148, 6.028, 7.834], [4.074, 4.9, 14.014], [6.993, 0.261, 7.482], [1.978, 3.094, 19.266], [2.347, 9.336, 11.903], [1.627, 2.932, 8.431], [8.802, 3.104, 6.91], [0.294, 0.016, 15.395], [5.395, 8.51, 7.415], [6.852, 3.969, 9.336], [9.278, 3.983, 10.369], [4.927, 6.231, 13.511], [9.749, 0.4, 6.901], [2.838, 5.842, 6.557], [2.24, 4.593, 9.048], [10.344, 5.046, 10.986], [5.404, 8.618, 13.96], [6.639, 9.308, 8.15], [1.596, 1.596, 6.211], [0.865, 3.1, 12.958], [2.412, 4.269, 6.271], [5.307, 7.918, 11.531], [8.111, 1.747, 10.843], [9.667, 7.594, 5.908], [8.064, 9.692, 5.392], [3.372, 3.266, 11.477], [0.899, 9.18, 9.152], [7.376, 5.182, 8.402], [8.273, 6.353, 9.247], [1.384, 2.95, 14.476], [3.378, 4.064, 10.053], [4.615, 6.592, 22.796], [4.285, 8.341, 24.607], [3.137, 10.091, 24.181], [7.094, 4.842, 24.561], [8.527, 4.339, 20.214], [9.538, 8.344, 24.604], [7.137, 10.095, 22.602], [10.333, 6.452, 19.029], [0.473, 1.342, 23.075], [10.09, 3.237, 18.112], [5.73, 4.841, 23.083], [5.721, 8.556, 20.99], [3.14, 3.091, 24.179], [1.842, 4.847, 24.557], [8.57, 0.517, 17.081], [7.143, 6.586, 22.6], [2.395, 6.52, 18.356], [8.084, 10.205, 20.59], [4.613, 3.092, 22.788], [4.611, 10.094, 22.797], [9.864, 6.595, 22.792], [1.84, 1.342, 24.547], [9.538, 4.847, 24.608], [1.354, 10.16, 20.274], [0.699, 8.319, 20.995], [8.393, 6.592, 24.184], [5.728, 1.344, 23.086], [9.536, 1.337, 24.603], [8.391, 3.093, 24.19], [5.844, 10.479, 15.907], [1.887, 3.096, 22.595], [2.951, 3.708, 20.874], [1.556, 6.569, 20.307], [7.143, 3.092, 22.603], [8.491, 1.717, 20.479], [9.863, 3.096, 22.799], [4.929, 8.55, 18.23], [10.16, 9.949, 17.392], [9.857, 10.092, 22.786], [7.096, 8.341, 24.553], [10.161, 3.03, 20.047], [1.887, 10.089, 22.594], [1.892, 6.591, 22.595], [6.696, 2.945, 20.425], [7.675, 6.123, 20.608], [4.282, 1.346, 24.607], [4.78, 9.942, 19.968], [3.14, 6.591, 24.182], [3.241, 5.54, 20.654], [6.71, 1.085, 17.311], [2.814, 8.389, 17.859], [9.985, 5.864, 16.491], [0.73, 4.703, 20.937], [6.91, 10.11, 18.976], [0.478, 4.846, 23.08], [8.903, 8.173, 17.447], [1.844, 8.344, 24.552], [5.932, 1.09, 20.969], [8.104, 8.085, 20.154], [8.391, 10.091, 24.183], [7.094, 1.346, 24.562], [6.934, 8.095, 18.304], [1.645, 10.264, 18.113], [4.284, 4.837, 24.602], [0.477, 8.345, 23.076], [5.726, 8.343, 23.083], [9.882, 10.101, 19.445], [4.766, 0.76, 18.249], [6.108, 4.856, 21.018], [6.523, 7.738, 16.211], [3.102, 2.433, 17.074], [3.135, 0.851, 20.184], [6.877, 2.743, 18.488], [9.691, 8.263, 14.133], [3.507, 8.892, 15.972], [6.992, 6.161, 18.706], [7.785, 7.104, 14.043], [3.527, 1.963, 18.744], [8.167, 4.39, 17.3], [8.83, 0.084, 12.986], [10.221, 9.864, 13.854], [2.954, 8.787, 19.869], [7.092, 2.582, 15.96], [5.248, 8.893, 15.726], [2.682, 0.913, 15.29], [1.697, 4.455, 16.894], [0.586, 1.426, 20.995], [3.444, 4.407, 12.613], [0.81, 8.134, 17.086], [5.142, 3.762, 14.446], [6.821, 3.36, 14.448], [7.748, 4.834, 14.657], [9.984, 2.281, 12.736], [4.535, 3.091, 19.754]]}, "structure_after_r2SCAN": {"cell_angstrom": [10.5, 10.5, 30.0], "elements": "O Si Si O O Si Si O O Si O O O O O O Si Si O O O O O Si O O O O O Si O O Si Si Si O O O O O Si O Si O O Si O Si O O O O O O Si Si Si O Si O Si O O O O O Si Si Si O O O O O Hf O O O O O Hf O Hf O Hf O O O O Hf O O O O O Hf O Hf Hf O Hf O O Hf Hf O O O O Hf O O Hf O O Hf Hf O Hf Hf O Hf Hf O O O Hf O O O O Hf O Hf O O Hf Hf O O O O O O O O O O Ac Ge Ac O Ge O O Ge Ac Ac O O O O Ge O O O", "tags": "1000100101101101111100110000111110100111001011001001100111001011001001112222122121212212112222211222212112121122122112121111112121122112221111111111111111111111111111", "positions_angstrom": [[1.006, 5.214, 9.816], [0.858, 0.258, 6.779], [0.683, 7.931, 6.431], [0.767, 7.976, 8.061], [3.224, 5.33, 15.088], [5.648, 7.048, 6.686], [1.409, 3.101, 6.844], [2.002, 2.517, 11.748], [6.904, 7.275, 5.633], [4.756, 0.77, 12.197], [9.734, 6.515, 11.269], [8.52, 2.298, 8.307], [3.627, 10.326, 11.485], [6.175, 10.442, 11.971], [2.857, 6.079, 8.151], [4.668, 2.199, 11.389], [10.228, 7.176, 17.446], [8.635, 1.57, 12.373], [9.855, 8.819, 9.81], [1.839, 8.897, 10.416], [10.346, 3.455, 6.586], [1.143, 9.414, 5.897], [7.403, 2.324, 13.094], [8.943, 7.512, 10.23], [4.306, 6.373, 6.03], [8.108, 4.556, 7.085], [7.948, 8.412, 7.718], [8.141, 2.042, 5.833], [7.822, 8.207, 11.272], [8.163, 2.96, 9.758], [0.486, 4.582, 12.371], [1.333, 10.066, 12.826], [4.601, 7.667, 12.848], [8.178, 8.204, 6.097], [6.422, 9.076, 11.144], [1.36, 10.481, 8.302], [1.685, 6.778, 5.903], [4.404, 0.965, 13.716], [6.312, 9.561, 9.645], [3.04, 8.051, 12.684], [8.206, 0.493, 6.387], [6.148, 6.028, 7.834], [4.162, 4.904, 13.899], [6.993, 0.261, 7.482], [2.081, 3.2, 19.174], [2.422, 9.337, 11.858], [1.627, 2.932, 8.431], [8.802, 3.104, 6.91], [0.333, 0.071, 15.311], [5.395, 8.51, 7.415], [6.852, 3.969, 9.336], [9.275, 3.998, 10.356], [5.032, 6.194, 13.346], [9.749, 0.4, 6.901], [2.838, 5.842, 6.557], [2.259, 4.586, 9.033], [10.369, 5.041, 10.957], [5.502, 8.573, 13.864], [6.639, 9.308, 8.15], [1.596, 1.596, 6.211], [0.929, 3.08, 12.881], [2.412, 4.269, 6.271], [5.318, 7.932, 11.424], [8.158, 1.724, 10.799], [9.667, 7.594, 5.908], [8.064, 9.692, 5.392], [3.426, 3.244, 11.407], [0.899, 9.18, 9.152], [7.376, 5.182, 8.402], [8.279, 6.353, 9.23], [1.451, 2.961, 14.39], [3.432, 4.052, 9.982], [4.734, 6.695, 22.701], [4.404, 8.445, 24.512], [3.255, 10.195, 24.086], [7.212, 4.945, 24.466], [8.634, 4.432, 20.106], [9.657, 8.448, 24.509], [7.255, 10.199, 22.506], [10.418, 6.536, 18.922], [0.591, 1.445, 22.979], [10.182, 3.324, 18.019], [5.848, 4.944, 22.987], [5.82, 8.659, 20.898], [3.258, 3.195, 24.083], [1.96, 4.951, 24.462], [8.669, 0.606, 17.034], [7.261, 6.689, 22.504], [2.501, 6.609, 18.281], [8.197, 10.293, 20.49], [4.731, 3.195, 22.693], [4.73, 10.198, 22.701], [9.982, 6.699, 22.696], [1.959, 1.445, 24.452], [9.656, 4.951, 24.512], [1.459, 10.267, 20.168], [0.816, 8.416, 20.9], [8.511, 6.696, 24.089], [5.846, 1.448, 22.991], [9.654, 1.441, 24.507], [8.51, 3.196, 24.094], [6.032, 10.45, 15.823], [2.006, 3.199, 22.5], [3.07, 3.789, 20.772], [1.659, 6.658, 20.201], [7.261, 3.196, 22.508], [8.605, 1.811, 20.398], [9.982, 3.199, 22.704], [5.026, 8.651, 18.154], [10.25, 10.041, 17.31], [9.976, 10.196, 22.691], [7.215, 8.445, 24.458], [10.263, 3.128, 19.946], [2.006, 10.192, 22.499], [2.01, 6.695, 22.499], [6.806, 3.042, 20.324], [7.797, 6.22, 20.507], [4.4, 1.45, 24.512], [4.884, 10.041, 19.869], [3.258, 6.694, 24.087], [3.342, 5.617, 20.583], [6.801, 1.147, 17.211], [2.917, 8.465, 17.777], [10.013, 5.996, 16.372], [0.821, 4.807, 20.848], [6.997, 10.192, 18.898], [0.597, 4.95, 22.985], [8.99, 8.3, 17.363], [1.963, 8.447, 24.456], [6.033, 1.194, 20.882], [8.216, 8.188, 20.079], [8.509, 10.195, 24.088], [7.212, 1.45, 24.467], [7.02, 8.186, 18.208], [1.755, 10.364, 17.998], [4.402, 4.941, 24.506], [0.595, 8.449, 22.981], [5.844, 8.447, 22.987], [9.997, 10.206, 19.372], [4.862, 0.849, 18.138], [6.226, 4.96, 20.93], [6.596, 7.74, 16.147], [3.223, 2.56, 16.986], [3.242, 0.956, 20.078], [6.992, 2.794, 18.407], [9.88, 8.25, 14.037], [3.622, 8.909, 15.882], [7.094, 6.266, 18.634], [7.928, 7.121, 13.975], [3.636, 2.069, 18.637], [8.228, 4.471, 17.216], [8.912, 0.051, 12.912], [10.326, 9.871, 13.777], [3.054, 8.889, 19.774], [7.13, 2.632, 15.878], [5.355, 8.903, 15.616], [2.742, 0.932, 15.288], [1.749, 4.539, 16.752], [0.709, 1.531, 20.906], [3.479, 4.394, 12.528], [0.907, 8.219, 17.02], [5.215, 3.749, 14.308], [6.896, 3.383, 14.351], [7.844, 4.834, 14.53], [10.059, 2.248, 12.651], [4.656, 3.19, 19.649]]}, "run_times": ["melt and quench of 2 cells with the learned potential PET-MAD, 64 runs (166 atoms): 2,563 to 6,130 s each on 4 vCPUs (AMD EPYC, Intel Xeon).", "r²SCAN relaxation, 128 runs (166 atoms): 280 to 3,673 s each on 16 vCPUs (AMD EPYC, Intel Xeon).", "HSE06 single point, 4 runs (166 atoms): 729 to 1,142 s each on 16 vCPUs (AMD EPYC)."]}